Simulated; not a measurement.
{"formula": "NbRhSi", "space_group": "Pnma", "property": "Seebeck coefficient against doping and temperature", "of": {"carriers": "holes"}, "method": {"name": "Boltzmann equation at a constant relaxation time, on r²SCAN's bands with spin–orbit coupling", "program": "The DFT code and BoltzTraP2 26.3.1", "known_error": "In our tests on six undoped semimetals at 300 K, it had the wrong sign in four, and missed the measured coefficients by 9 to 177 μV/K. In later tests with the DFT code on ScAs and WSi₂, whose bands overlap by over 1 eV, it had the right signs, and missed their small coefficients by up to 7 μV/K. Our only test on a doped crystal whose bands overlap by over 0.1 eV in r²SCAN was Cu₃SbSe₄, which is really a semiconductor, and there it missed measured coefficients by up to 340 μV/K."}, "notes": ["BoltzTraP2 interpolated the bands from 790 k-points that symmetry leaves distinct, and misses further points near the edges by about 4 meV.", "Each mass is that of one parabolic band with as many holes and the same conductivity or Seebeck coefficient. Those are of the holes alone, and count the undoped crystal's own among them.", "The values without an axis are for grains of all orientations side by side.", "While one sign of carrier conducts, the coefficient depends on how the relaxation time changes with energy, and not on its length. The second set of values has scattering in proportion to the density of states, which in doped crystals missed measurements by more, nearly always falling short, and sometimes had the wrong sign. Among undoped semimetals it had the measured sign in CoSi, NbP, NbAs, TaAs and ScAs, but on r²SCAN's bands not in Fe₂VAl.", "Doping only moves the Fermi level in the static crystal's bands, which is crude at 10²¹ per cm³. Phonon drag and polarons are left out, and whether the crystal can be so doped or so heated isn't calculated."], "caution": "Some of these results are doubtful; see the notes after them.", "values": {"net_doping_per_cm3": [1e+18, 1e+19, 1e+20, 1e+21], "seebeck_coefficient_microvolt_per_K": {"300 K": [11, 11, 12, 9], "600 K": [10, 10, 11, 16], "900 K": [6, 6, 7, 19]}, "seebeck_coefficient_with_scattering_by_density_of_states_microvolt_per_K": {"300 K": [3, 3, 3, -7], "600 K": [-5, -5, -6, -16], "900 K": [-7, -7, -8, -18]}, "seebeck_coefficient_by_axis_microvolt_per_K": {"a": {"300 K": [15, 15, 15, 14], "600 K": [18, 18, 19, 24], "900 K": [15, 15, 16, 25]}, "b": {"300 K": [9, 9, 10, 9], "600 K": [6, 6, 7, 14], "900 K": [3, 3, 4, 18]}, "c": {"300 K": [11, 11, 10, 4], "600 K": [8, 8, 8, 9], "900 K": [1, 2, 3, 12]}}, "conductivity_over_relaxation_time_1e18_per_ohm_m_s": {"300 K": [58, 58, 59, 66], "600 K": [60, 60, 61, 65], "900 K": [64, 64, 64, 67]}, "conductivity_over_relaxation_time_by_axis_1e18_per_ohm_m_s": {"a": {"300 K": [52, 52, 53, 61], "600 K": [54, 54, 54, 60], "900 K": [57, 57, 57, 61]}, "b": {"300 K": [73, 73, 74, 82], "600 K": [76, 76, 76, 81], "900 K": [82, 82, 82, 84]}, "c": {"300 K": [51, 51, 51, 55], "600 K": [51, 51, 51, 54], "900 K": [53, 53, 53, 54]}}, "undoped_seebeck_coefficient_microvolt_per_K": {"300 K": 11, "600 K": 10, "900 K": 6}, "undoped_seebeck_coefficient_with_scattering_by_density_of_states_microvolt_per_K": {"300 K": 3, "600 K": -5, "900 K": -7}, "undoped_seebeck_coefficient_by_axis_microvolt_per_K": {"a": {"300 K": 15, "600 K": 18, "900 K": 15}, "b": {"300 K": 9, "600 K": 6, "900 K": 3}, "c": {"300 K": 11, "600 K": 8, "900 K": 1}}, "undoped_conductivity_over_relaxation_time_1e18_per_ohm_m_s": {"300 K": 58, "600 K": 60, "900 K": 64}, "undoped_conductivity_over_relaxation_time_by_axis_1e18_per_ohm_m_s": {"a": {"300 K": 52, "600 K": 54, "900 K": 57}, "b": {"300 K": 73, "600 K": 76, "900 K": 82}, "c": {"300 K": 51, "600 K": 51, "900 K": 53}}, "undoped_carriers_of_each_sign_per_cm3": {"300 K": 5.8e+20, "600 K": 7.2e+20, "900 K": 9.9e+20}, "fermi_level_below_the_valence_band_top_eV": {"300 K": [0.25, 0.25, 0.26, 0.33], "600 K": [0.25, 0.25, 0.26, 0.32], "900 K": [0.24, 0.24, 0.25, 0.3]}, "conductivity_mass_in_electron_masses": {"300 K": [0.59, 0.59, 0.61, 0.74], "600 K": [0.73, 0.73, 0.74, 0.89], "900 K": [0.96, 0.96, 0.97, 1.1]}, "seebeck_mass_in_electron_masses": {"300 K": [1.7, 1.7, 1.7, 1.4], "600 K": [1.6, 1.6, 1.6, 1.6], "900 K": [1.7, 1.7, 1.7, 1.8]}, "highest_power_factor_over_relaxation_time_1e10_W_per_m_K2_s": {"300 K": 0.85, "600 K": 1.6, "900 K": 2.3}, "doping_at_that_power_factor_per_cm3": {"300 K": 3e+20, "600 K": 1e+21, "900 K": 1e+21}, "seebeck_coefficient_at_that_power_factor_microvolt_per_K": {"300 K": 12, "600 K": 16, "900 K": 19}, "overlap_of_these_bands_eV": 0.47}, "structure": {"cell": {"a": 6.413, "b": 3.747, "c": 7.306}, "sites": [["Nb", "4c", 0.025, 0.25, 0.1736], ["Rh", "4c", 0.1444, 0.25, 0.563], ["Si", "4c", 0.2693, 0.25, 0.8758]], "relaxed_in": "r²SCAN", "starting_structure": "a measured one from the Crystallography Open Database"}, "ground_state": {"method": "r²SCAN", "program": "dft", "energy_above_hull_meV_per_atom": 0, "magnetic_order": "none"}, "notes_on_the_results": {"notes": ["The undoped crystal's own electrons and holes change the coefficient by 10 μV/K or more up to 10²¹ per cm³ at 300 K, up to 10²¹ at 600 K and up to 10²¹ at 900 K, and the second set's often at heavier doping and lower temperature too. Those values hang on the overlap, and on giving electrons and holes the same relaxation time. HSE06 gives these bands no gap.", "The bands have an overlap of 0.47 eV, against an overlap of 0.48 eV without spin–orbit coupling. A narrow gap or an overlap can change much with the method, and these results with it.", "Within 0.3 eV of their top, the valence bands have maxima at Γ (one valley), at a point near k = (0.23, 0.14, 0.21) (8 valleys, 0.16 eV lower), at a point near k = (0, 0, 0.35) (2 valleys, 0.21 eV lower) and at a point near k = (0.28, 0, 0.02) (2 valleys, 0.29 eV lower). Here k is in the reciprocal axes of the conventional cell. Valleys with a barrier of under 15 meV between them count as one.", "If the real crystal has a gap, even HSE06 may leave it too narrow or closed, since the structure was relaxed without one, which can move the bonds that set it.", "The undoped values hang on the overlap, and the coefficient above all on the assumption that electrons and holes have the same relaxation time. At 600 and 900 K the two sets disagree even in its sign, so the bands alone don't settle it.", "The highest power factor is sought among the dopings of 10¹⁷ to 10²¹ per cm³ that give the coefficient the carriers' own sign, and leave the Fermi level within 0.5 eV of the overlap. At 600 and 900 K it is still rising at one of those limits. At 300, 600 and 900 K its coefficient is under 100 μV/K in size, so the carriers' own conduction of heat would leave a poor thermoelectric."]}, "run_times": {"this_property": ["r²SCAN+SOC single point with band energies, 4 runs (12 atoms, 320 k-points): from 26 s (bands at 52 k-points) to 77 s (bands at 255 k-points) on 16 vCPUs (AMD EPYC), summing to 3.7 min.", "BoltzTraP2, band interpolation and Boltzmann transport (12 atoms, 15 bands, 790 irreducible k-points): 27 s on 4 vCPUs (Intel Xeon).", "BoltzTraP2, band interpolation and search for valleys (12 atoms, 15 bands, 790 irreducible k-points): 19 s on 4 vCPUs (Intel Xeon).", "Together these used 63 vCPU-minutes."]}}